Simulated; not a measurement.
{"formula": "Sr6Ga3O", "space_group": "Cmc2_1", "property": "relaxed structure and formation energy", "method": {"name": "r²SCAN", "program": "dft", "known_error": "On alloys and other crystals with few anions or none in our tests, it missed measured formation enthalpies by 0.05 eV per atom and volumes by 1.5% on average. Its competing phases and elements may have used any of our builds. Put on one zero, their energies agreed within 0.13 meV per atom in nine of ten, but about one magnetic run in fifty ended in another state."}, "notes": ["A learned potential took the relaxation's first steps, and DFT finished it. No distortion of lower symmetry was looked for, except any that an order of spins or orbitals brings, so the crystal may be unstable against one.", "The hull is built from a list of measured and predicted phases of these elements, in the same method. Most of those were relaxed by a learned potential and then loosely by DFT, which in a few left the potential's cell as it was.", "The states at the Fermi level are averaged over about 0.1 eV.", "A label such as Sr1 counts that element's sites, in the structure's order.", "The formation energy is relative to fcc Sr (ferromagnetic in r²SCAN, unlike the real metal; the moments lower that metal by about 8 meV per Sr atom), α-Ga and O₂ molecules.", "Our list of phases has no other structure of this formula, so none was compared.", "r²SCAN can give a metal moments that are too large, or that the real one lacks, and can choose the wrong order."], "caution": "Some of these results are doubtful; see the notes after them.", "values": {"formation_energy_eV_per_atom": -0.792, "energy_above_hull_meV_per_atom": 112, "cohesive_energy_eV_per_atom": 3.01, "band_gap_eV": 0.0, "states_at_fermi_level_per_eV_per_atom": 0.34, "unenhanced_sommerfeld_coefficient_mJ_per_K2_per_mol_of_atoms": 0.81, "density_g_per_cm3": 3.57, "volume_Å3_per_atom": 34.93, "magnetic_order": "antiferromagnetic", "kind_of_order_is_decided_in_this_method": true, "net_moment_μB_per_formula_unit": 0.0, "dimensions_of_bonding": 3, "is_polar": true, "nearest_neighbours_Å": {"Sr–O": 2.34, "Ga–Ga": 2.55, "Sr–Ga": 3.16}, "neighbours": {"Sr1": "1 O at 2.41 Å, 6 Ga (2 at 3.38, 2 at 3.92 and 2 at 3.98 Å) and 5 Sr (1 at 3.72, 2 at 3.94 and 2 at 4.06 Å)", "Sr2": "1 O at 2.34 Å and 3 Ga (1 at 3.16 and 2 at 3.29 Å)", "Sr3": "1 O at 2.35 Å, 3 Ga (1 at 3.37, 1 at 3.56 and 1 at 3.60 Å) and 5 Sr at 3.55 to 4.07 Å", "Sr4": "4 Ga at 3.19 to 3.53 Å and 4 Sr (2 at 3.75, 1 at 4.06 and 1 at 4.07 Å)", "Ga1": "7 Sr at 3.16 to 3.37 Å", "Ga2": "1 Ga at 2.55 Å and 6 Sr at 3.29 to 3.60 Å", "O": "4 Sr (1 at 2.34, 2 at 2.35 and 1 at 2.41 Å) [OSr₄ tetrahedron, angles 98 to 117°]"}, "lowest_mixture_of_other_formulas": [{"formula": "Sr8Ga7", "space_group": "P2_13", "share_of_atoms": 0.643, "formation_energy_eV_per_atom": -0.481, "structure_is_from": "the Materials Project"}, {"formula": "SrO", "space_group": "Fm-3m", "share_of_atoms": 0.2, "formation_energy_eV_per_atom": -2.976, "structure_is_from": "the Materials Project"}, {"formula": "Sr", "share_of_atoms": 0.157}], "energy_above_that_mixture_meV_per_atom": 112}, "structure": {"cell": {"a": 11.355, "b": 16.598, "c": 7.414}, "sites": [["Sr", "4a", 0, 0.0802, 0], ["Sr", "4a", 0, 0.2636, 0.2878], ["Sr", "8b", 0.1562, 0.2732, 0.8052], ["Sr", "8b", 0.1875, 0.4829, 0.2737], ["Ga", "4a", 0, 0.4081, 0.5649], ["Ga", "8b", 0.1125, 0.1085, 0.5048], ["O", "4a", 0, 0.2254, 0.9841]], "relaxed_in": "r²SCAN", "before_relaxation": {"source": "a calculated one from the Alexandria database", "space_group": "Cmc2_1", "cell": {"a": 11.386, "b": 16.756, "c": 7.45}, "sites": [["Sr", "4a", 0, 0.0794, 0], ["Sr", "4a", 0, 0.2625, 0.2882], ["Sr", "8b", 0.1568, 0.2731, 0.806], ["Sr", "8b", 0.184, 0.4816, 0.2713], ["Ga", "4a", 0, 0.4056, 0.5665], ["Ga", "8b", 0.1136, 0.1068, 0.5035], ["O", "4a", 0, 0.2237, 0.984]]}}, "notes_on_the_results": {"notes": ["In its magnetic order, a distortion shifts atoms by up to 0.01 Å, which is averaged out in the structure that is given."]}, "run_times": {"relaxation_and_ground_state": ["The learned potential PET-MAD, first guess at the structure, which DFT may not use (20 atoms): 34 s on 4 vCPUs (AMD EPYC).", "r²SCAN single point, 6 runs (20 atoms): from 20 s (54 k-points, light settings) to 4.1 min (72 k-points, spin-polarised, light settings) on 4 vCPUs, summing to 13 min.", "r²SCAN single point, 4 runs (40 atoms, spin-polarised): from 94 s (32 k-points, light settings) to 6.9 min (126 k-points) on 16 vCPUs, summing to 12 min.", "r²SCAN single point, 5 runs (spin-polarised): from 5 s (40 atoms, 32 k-points, light settings) to 8 s (20 atoms, 252 k-points) on one H100 GPU, summing to 32 s.", "r²SCAN relaxation (20 atoms, 75 k-points, spin-polarised, 5 steps): 27 min on 4 vCPUs (AMD EPYC 7R43).", "r²SCAN relaxation (40 atoms, 36 k-points, spin-polarised, 5 steps): 2.8 min on 16 vCPUs (AMD EPYC).", "r²SCAN single point with band energies (40 atoms, 126 k-points, bands at 85 k-points, spin-polarised): 11 min on 16 vCPUs (AMD EPYC).", "Together these used 9.6 vCPU-hours and 32 s of an H100."]}}